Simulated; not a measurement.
{"formula": "La3Cu2", "space_group": "P4/mbm", "property": "orbital make-up of the electronic states", "method": {"name": "r²SCAN, with Löwdin's projections of the states", "program": "our DFT code", "known_error": "In our tests on 61 crystals, our DFT code and VASP agreed within 0.05 eV on a centre and 1 point on a share nine times in ten, but another choice of orbitals often changes a share by 10 to 60% of itself, and typically moves a centre by 0.1 eV, or by 0.3 for an early metal's d and 0.7 for a metal's p."}, "notes": ["Our DFT code projects the states on free atoms' orbitals, made orthogonal by Löwdin's method, and our own script averages over energy, so counts and shares are approximate.", "A shell's centre is the mean energy of the middle 80% of its filled states, over all its element's atoms, and its marks are the means around their 10% and 90% points. Its count includes its share of the bonds, so a formally empty shell has one too.", "Energies are from the Fermi level, and states are counted down to −12 eV, or −17 for La 5d. A shell may have gaps between its marks, so its centre is a mean and needn't be a level. Weight in a distant band can pull a mark far out, and the centre too.", "Densities of states are of both spins, and are converged to about 5%, except beside narrow peaks and in dips. Those at the Fermi level are averaged over about 0.1 eV, so beside a steep edge they take in its tail.", "The rest of the states lies in shells that aren't named, such as most elements' outer s, or in no orbital, as between the atoms. Most metals' empty p shells aren't projected on, so their neighbours' counts and shares take in part of that weight.", "The d shell of La is wide enough to take in part of the neighbours' states, so its weight in the filled states and at the Fermi level can be too high.", "The f shell of La is empty in the free atom, so its count is mixed in from other states, and its weight in the filled states and at the Fermi level depends much on the projection."], "caution": "The crystal's structure or ground state is in some doubt; see the notes after the results.", "values": {"filled_shells": {"La 5d": {"electrons_per_atom": 2.4, "centre_eV": -1.4, "lower_mark_eV": -3.7, "upper_mark_eV": -0.2}, "La 4f": {"electrons_per_atom": 0.1, "centre_eV": -1.23, "lower_mark_eV": -3.4, "upper_mark_eV": -0.1}, "Cu 3d": {"electrons_per_atom": 9.7, "centre_eV": -3.2, "lower_mark_eV": -3.5, "upper_mark_eV": -2.8}}, "states_at_the_fermi_level_per_eV_per_atom": 1.06, "mean_states_per_eV_per_atom_in_ranges_from_the_fermi_level": {"−1.5 to 0 eV": 0.83, "−0.3 to 0 eV": 1.08, "0 to 0.3 eV": 1.08, "0 to 1.5 eV": 1.37}, "shares_at_the_fermi_level_percent": {"La 5d": 76, "La 4f": 7, "Cu 3d": 4, "the rest": 13}, "states_at_the_fermi_level_per_eV_per_atom_of_its_element": {"La 5d": 1.34, "La 4f": 0.13, "Cu 3d": 0.094}}, "structure": {"cell": {"a": 8.282, "c": 3.922}, "sites": [["La", "2a", 0, 0, 0], ["La", "4h", 0.163, 0.663, 0.5], ["Cu", "4g", 0.384, 0.884, 0]], "relaxed_in": "r²SCAN", "starting_structure": "a guess, made by putting other elements into a known structure and scaling its cell"}, "ground_state": {"method": "r²SCAN", "program": "our DFT code", "energy_above_hull_meV_per_atom": 59, "magnetic_order": "none"}, "notes_on_the_results": {"notes": ["Within 1.5 eV of the Fermi level the density of states, per eV and atom and averaged over about 0.1 eV, is highest (1.65) at +0.50 eV. Within 1.5 eV of the Fermi level it is lowest (0.43) at the lower end of that range.", "The remaining notes are on the crystal's structure and ground state.", "Started from a learned potential's guess instead, DFT relaxes the crystal into another form, with space group P4/mbm and 26.73 Å³ per atom, which is 16 meV per atom lower.", "Another structure of this formula, one from Alexandria in space group I4/mmm, lies 17 meV per atom below the crystal."]}, "run_times": {"this_property": ["Our DFT code, r²SCAN single point with density of states (10 atoms, 225 k-points, 1,088-point k-mesh for the density of states): 19 s on 16 vCPUs (AMD EPYC)."]}}